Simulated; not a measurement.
{"formula": "CaLa2ScBi4", "space_group": "P2/m", "property": "orbital make-up of the electronic states", "method": {"name": "r²SCAN+rVV10, with Löwdin's projections of the states", "program": "our DFT code", "known_error": "In our tests on 61 crystals, our DFT code and VASP agreed within 0.05 eV on a centre and 1 point on a share nine times in ten, but another choice of orbitals often changes a share by 10 to 60% of itself, and typically moves a centre by 0.1 eV, or by 0.3 for an early metal's d and 0.7 for a metal's p."}, "notes": ["Our DFT code projects the states on free atoms' orbitals, made orthogonal by Löwdin's method, and our own script averages over energy, so counts and shares are approximate.", "A shell's centre is the mean energy of the middle 80% of its filled states, over all its element's atoms, and its marks are the means around their 10% and 90% points. Its count includes its share of the bonds, so a formally empty shell has one too.", "Energies are from the Fermi level, and states are counted down to −12 eV, or −17 for La 5d, Sc 3d, Bi 6s and Bi 6p. A shell may have gaps between its marks, so its centre is a mean and needn't be a level. Weight in a distant band can pull a mark far out, and the centre too.", "Densities of states are of both spins, and are converged to about 5%, except beside narrow peaks and in dips. Those at the Fermi level are averaged over about 0.1 eV, so beside a steep edge they take in its tail.", "The rest of the states lies in shells that aren't named, such as most elements' outer s, or in no orbital, as between the atoms. Most metals' empty p shells aren't projected on, so their neighbours' counts and shares take in part of that weight.", "The empty d shell of Ca is projected on for the shares, and not for the counts.", "The d shells of Ca, La and Sc are wide enough to take in part of the neighbours' states, so their weight in the filled states and at the Fermi level can be too high.", "The f shell of La is empty in the free atom, so its count is mixed in from other states, and its weight in the filled states and at the Fermi level depends much on the projection.", "These states are calculated without spin–orbit coupling, which would split Bi 6p."], "values": {"filled_shells": {"La 5d": {"electrons_per_atom": 2.0, "centre_eV": null, "lower_mark_eV": null, "upper_mark_eV": -0.5}, "La 4f": {"electrons_per_atom": 0.2, "centre_eV": -0.78, "lower_mark_eV": -3.4, "upper_mark_eV": -0.1}, "Sc 3d": {"electrons_per_atom": 1.7, "centre_eV": -1.2, "lower_mark_eV": null, "upper_mark_eV": -0.5}, "Bi 6s": {"electrons_per_atom": 1.7, "centre_eV": -9.97, "lower_mark_eV": -10.4, "upper_mark_eV": -9.4}, "Bi 6p": {"electrons_per_atom": 4.0, "centre_eV": -1.41, "lower_mark_eV": -2.7, "upper_mark_eV": -0.4}}, "states_at_the_fermi_level_per_eV_per_atom": 0.46, "mean_states_per_eV_per_atom_in_ranges_from_the_fermi_level": {"−1.5 to 0 eV": 1.14, "−0.3 to 0 eV": 0.77, "0 to 0.3 eV": 0.28, "0 to 1.5 eV": 0.22}, "shares_at_the_fermi_level_percent": {"Bi 6p": 65, "La 5d": 13, "Ca 3d": 8, "Sc 3d": 6, "La 4f": 5, "the rest": 2}, "states_at_the_fermi_level_per_eV_per_atom_of_its_element": {"Ca 3d": 0.28, "La 5d": 0.25, "La 4f": 0.098, "Sc 3d": 0.2, "Bi 6s": 0.004, "Bi 6p": 0.6}}, "structure": {"cell": {"a": 7.71, "b": 4.57, "c": 7.984, "beta": 109.78}, "sites": [["Ca", "1a", 0, 0, 0], ["La", "1e", 0.5, 0.5, 0], ["La", "1g", 0.5, 0, 0.5], ["Sc", "1f", 0, 0.5, 0.5], ["Bi", "2m", 0.2282, 0, 0.7335], ["Bi", "2n", 0.2344, 0.5, 0.2556]], "relaxed_in": "r²SCAN+rVV10", "starting_structure": "a calculated one from the Alexandria database"}, "ground_state": {"method": "r²SCAN+rVV10", "program": "our DFT code", "energy_above_hull_meV_per_atom": 77, "magnetic_order": "none"}, "notes_on_the_results": {"notes": ["Part of La 5d lies far down, among the s bands, which pull its lower mark down to −7.4 eV, and can pull its centre too, which comes out at −1.67 eV, so neither is given as a value.", "Part of Sc 3d lies far down, among the s bands, which pull its lower mark down to −4.7 eV, so that isn't given as a value.", "Within 1.5 eV of the Fermi level the density of states, per eV and atom and averaged over about 0.1 eV, is highest (1.53) at −1.10 eV. It stays above half of that from −1.68 to −0.12 eV, which reaches beyond those 1.5 eV. Within 1.5 eV of the Fermi level it is lowest (0.079) at +0.65 eV."]}, "run_times": {"this_property": ["Our DFT code, r²SCAN+rVV10 single point with density of states, 2 runs (8 atoms, 200 k-points, 1,215-point k-mesh for the density of states): 39 to 41 s each on 16 vCPUs (AMD EPYC).", "Of these, the runs added for the analysis of the shells (methods run: r²SCAN+rVV10) used 11 vCPU-minutes.", "Of these, the runs added for the analysis of the Fermi level (methods run: r²SCAN+rVV10) used 10 vCPU-minutes.", "A calculation may also rest on runs that weren't added for it."]}}